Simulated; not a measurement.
{"material": "amorphous Al₀.₇La₀.₃O₁.₅ on Si", "family": "amorphous insulators on silicon, germanium and other cubic channels", "design": {"channel": "Si", "host": "Al", "guest": "La", "share": 0.3, "nitrogen": 0}, "what": "one periodic stack of amorphous Al₀.₇La₀.₃O₁.₅ and Si(001), with two interfaces", "formula": "Al35La15O91Si88", "method": "A stack is periodic, with two abrupt interfaces on Si(001), and has no native oxide, interlayer, hydrogen or fixed charge. The insulator has just enough extra anions to take the electrons of the faces' cut bonds. The insulator was melted and quenched between the faces by the learned potential PET-MAD, with every mass set to 25 u, under restraints that keep the channel whole, its back bonds free of anions, the anions apart and the film unpolarised. Then r²SCAN relaxed it for up to about eight steps at one k-point, with the channel's inner planes held, and lined up the two sides by the potentials at their atoms. The insulator's edges are medians over 6 cells of the glass alone, which PET-MAD quenched and r²SCAN relaxed. They are from PBE0 with 1/ε∞ of exact exchange, in one snapshot of PET-MAD's zero-point and 300 K vibrations. The channel's edges are HSE06's at r²SCAN's lattice, with the valence edge raised as spin–orbit coupling raises r²SCAN's. The code is our DFT code, but for the channel's lattice and spin–orbit shift and the glass's ε∞, which are VASP's.", "check_against_measurements": {"summary": "This method failed its check, against internal photoemission from one group on 12 channels and photoemission from seven groups on silicon. Between channels, a change in the insulator's conduction edge over the channel's valence edge was 0.68 eV off (root mean square), where 0.5 was allowed and predicting no change gives 0.70. A change of insulator was 0.69 eV off for electrons, against 0.64, and 0.87 for holes, against 0.92. Without silica, both were about twice as far off as predicting no change. Against internal photoemission, the conduction edges of insulators other than silica lay 0.5 eV too low on silicon, on average, and 0.5 eV too high on germanium. Barriers for holes were 0.7 eV too high on average, and Al₂O₃'s and HfO₂'s on silicon 0.9 to 2.3 eV too high. Nine of the alloy channels weren't compared, SiGe among them. The channel's gap, which the barrier for electrons subtracts, is unchecked, as are the density, the permittivity and the bonds.", "properties": {}}, "caveats": ["The potential feels no long-range field, and it sets where the ions near the interface end up, and so the interface's dipole. Melting eight pairs again in r²SCAN moved their mean barriers by up to 0.7 eV, and the standard errors leave that out.", "A stack has a gap if r²SCAN gives it over 0.3 eV at its one k-point. The others are averaged in, and the mean is unsound if they are the majority.", "By our own rule, a cell is partly crystallised if its cations' strongest Bragg peak is over half a perfect crystal's. Glassy ones have 0.15 to 0.4 of it, and some lie between.", "The hybrid's gaps of these glasses can miss those of real films by about 2 eV either way. Silica's is 9.9 eV against a measured 8.9 (Afanas'ev and Stesmans, 2000)."], "why_null": "On silicon, melts by this potential put the conduction edges of Al₂O₃, AlN and ZrO₂ 0.9 to 1.7 eV below those from internal photoemission, so such melts' barriers are left null where the cations are mostly Al or mostly Zr.", "against_photoemission": "This very pair wasn't compared. In the check's AlLaO₃ on Si, the insulator's conduction edge over the channel's valence edge is within 0.1 eV of one group's measured value, and the barrier for holes is 0.36 eV above what follows from that group's gap of the insulator. This design may miss by another amount.", "this_stack": {"electron_barrier_ev": null, "hole_barrier_ev": null, "r2scan_gap_at_one_k_point_ev": 1.151}, "mean_of_all_stacks": {"electron_barrier_ev": null, "hole_barrier_ev": null, "percent_with_a_gap": 100.0}, "partly_crystallised": false, "strongest_bragg_peak_of_the_cations": 0.264, "mean_atom_of_the_channel_faces": {"bonds_to_insulator_anions": 2.0, "bonds_to_insulator_cations": 0.0, "bonds_along_the_face": 0.0, "share_with_under_four_bonds": 0.0}, "largest_force_left_ev_angstrom": 0.057, "quench_ps": 13.8, "structure_from_learned_potential": {"lattice_angstrom": [[10.88, 0.0, 0.0], [0.0, 10.88, 0.0], [0.0, 0.0, 31.423]], "sites_fractional": [["Si", 0.9699, 0.9851, 0.4376], ["Si", 0.2651, 0.2652, 0.4368], ["Si", 0.9968, 0.4821, 0.4295], ["Si", 0.2747, 0.7744, 0.4332], ["Si", 0.4852, 0.9884, 0.4353], ["Si", 0.7785, 0.2816, 0.4301], ["Si", 0.4721, 0.4753, 0.4357], ["Si", 0.7663, 0.7747, 0.4347], ["Si", 0.13, 0.3674, 0.3882], ["Si", 0.3747, 0.1278, 0.3923], ["Si", 0.1217, 0.881, 0.3941], ["Si", 0.3739, 0.6235, 0.3911], ["Si", 0.6237, 0.3814, 0.3912], ["Si", 0.8737, 0.1249, 0.3901], ["Si", 0.6265, 0.88, 0.3908], ["Si", 0.8768, 0.6286, 0.3922], ["Si", 0.0008, 0.2462, 0.346], ["Si", 0.2488, 0.0018, 0.3483], ["Si", 0.0028, 0.7519, 0.3482], ["Si", 0.2499, 0.5005, 0.3464], ["Si", 0.502, 0.2501, 0.3478], ["Si", 0.7485, 0.0025, 0.3463], ["Si", 0.5018, 0.7493, 0.3477], ["Si", 0.7503, 0.5053, 0.3474], ["Si", 0.125, 0.125, 0.3029], ["Si", 0.375, 0.375, 0.3029], ["Si", 0.125, 0.625, 0.3029], ["Si", 0.375, 0.875, 0.3029], ["Si", 0.625, 0.125, 0.3029], ["Si", 0.875, 0.375, 0.3029], ["Si", 0.625, 0.625, 0.3029], ["Si", 0.875, 0.875, 0.3029], ["Si", 0.0, 0.0, 0.2597], ["Si", 0.25, 0.25, 0.2597], ["Si", 0.0, 0.5, 0.2597], ["Si", 0.25, 0.75, 0.2597], ["Si", 0.5, 0.0, 0.2597], ["Si", 0.75, 0.25, 0.2597], ["Si", 0.5, 0.5, 0.2597], ["Si", 0.75, 0.75, 0.2597], ["Si", 0.125, 0.375, 0.2164], ["Si", 0.375, 0.125, 0.2164], ["Si", 0.125, 0.875, 0.2164], ["Si", 0.375, 0.625, 0.2164], ["Si", 0.625, 0.375, 0.2164], ["Si", 0.875, 0.125, 0.2164], ["Si", 0.625, 0.875, 0.2164], ["Si", 0.875, 0.625, 0.2164], ["Si", 0.0, 0.25, 0.1731], ["Si", 0.25, 0.0, 0.1731], ["Si", 0.0, 0.75, 0.1731], ["Si", 0.25, 0.5, 0.1731], ["Si", 0.5, 0.25, 0.1731], ["Si", 0.75, 0.0, 0.1731], ["Si", 0.5, 0.75, 0.1731], ["Si", 0.75, 0.5, 0.1731], ["Si", 0.125, 0.125, 0.1298], ["Si", 0.375, 0.375, 0.1298], ["Si", 0.125, 0.625, 0.1298], ["Si", 0.375, 0.875, 0.1298], ["Si", 0.625, 0.125, 0.1298], ["Si", 0.875, 0.375, 0.1298], ["Si", 0.625, 0.625, 0.1298], ["Si", 0.875, 0.875, 0.1298], ["Si", 0.9997, 0.9998, 0.0854], ["Si", 0.2505, 0.2498, 0.0848], ["Si", 0.0005, 0.5003, 0.0871], ["Si", 0.2524, 0.7505, 0.0901], ["Si", 0.4974, 0.002, 0.0853], ["Si", 0.7509, 0.2481, 0.0872], ["Si", 0.5017, 0.4997, 0.0858], ["Si", 0.7526, 0.7489, 0.0854], ["Si", 0.1257, 0.3799, 0.0434], ["Si", 0.3733, 0.127, 0.0389], ["Si", 0.1365, 0.8742, 0.0463], ["Si", 0.3744, 0.6316, 0.0465], ["Si", 0.6324, 0.3758, 0.0433], ["Si", 0.8713, 0.1234, 0.042], ["Si", 0.6256, 0.8742, 0.0431], ["Si", 0.884, 0.6275, 0.0417], ["Si", 0.9868, 0.2653, 0.0024], ["Si", 0.2764, 0.9661, 0.9987], ["Si", 0.0353, 0.7395, 0.0015], ["Si", 0.2338, 0.5302, 0.0038], ["Si", 0.5225, 0.2385, 0.9997], ["Si", 0.7206, 0.0205, 0.9982], ["Si", 0.486, 0.7611, 0.0008], ["Si", 0.7839, 0.4742, 0.0002], ["O", 0.6313, 0.7539, 0.8842], ["O", 0.8365, 0.032, 0.7435], ["Al", 0.6872, 0.9918, 0.7254], ["O", 0.2002, 0.3768, 0.9108], ["O", 0.7837, 0.7227, 0.8043], ["O", 0.3277, 0.5759, 0.7128], ["O", 0.7863, 0.4901, 0.5163], ["O", 0.431, 0.3736, 0.8043], ["Al", 0.4455, 0.0982, 0.7593], ["O", 0.7135, 0.4462, 0.6184], ["O", 0.7833, 0.7165, 0.5594], ["Al", 0.4484, 0.2511, 0.8406], ["O", 0.7248, 0.316, 0.7467], ["Al", 0.5486, 0.4237, 0.615], ["O", 0.2917, 0.539, 0.5373], ["Al", 0.1873, 0.8173, 0.601], ["Al", 0.1339, 0.6824, 0.7939], ["O", 0.459, 0.6377, 0.8344], ["Al", 0.7313, 0.8206, 0.8443], ["O", 0.9702, 0.2361, 0.7059], ["O", 0.1295, 0.629, 0.984], ["O", 0.3434, 0.7276, 0.9003], ["O", 0.373, 0.1447, 0.8076], ["Al", 0.2196, 0.1141, 0.5988], ["O", 0.7665, 0.2279, 0.655], ["O", 0.884, 0.3677, 0.9847], ["Al", 0.3081, 0.6777, 0.8477], ["La", 0.4472, 0.838, 0.5253], ["La", 0.2094, 0.9827, 0.8167], ["O", 0.6091, 0.1098, 0.5972], ["Al", 0.1753, 0.5148, 0.7203], ["O", 0.8331, 0.2123, 0.8868], ["La", 0.5769, 0.2024, 0.5299], ["Al", 0.3659, 0.6494, 0.6623], ["O", 0.2119, 0.2093, 0.4805], ["O", 0.5645, 0.6376, 0.5524], ["O", 0.7493, 0.9622, 0.9514], ["La", 0.8978, 0.8144, 0.7461], ["O", 0.3811, 0.2282, 0.7322], ["Al", 0.0121, 0.9907, 0.5929], ["Al", 0.5247, 0.9018, 0.6505], ["O", 0.5999, 0.0956, 0.7543], ["O", 0.9963, 0.3055, 0.5208], ["O", 0.5242, 0.0258, 0.4844], ["O", 0.6696, 0.8387, 0.7395], ["O", 0.4931, 0.3023, 0.9543], ["O", 0.481, 0.493, 0.8994], ["O", 0.0256, 0.8309, 0.5846], ["O", 0.969, 0.3396, 0.6209], ["Al", 0.7359, 0.08, 0.6313], ["O", 0.3704, 0.2504, 0.8883], ["O", 0.0845, 0.5345, 0.4661], ["O", 0.131, 0.1072, 0.8754], ["O", 0.133, 0.4427, 0.6727], ["O", 0.099, 0.0993, 0.5611], ["O", 0.185, 0.2985, 0.8269], ["O", 0.3648, 0.153, 0.5815], ["Al", 0.2666, 0.8765, 0.9092], ["O", 0.5427, 0.7035, 0.9574], ["O", 0.5566, 0.8467, 0.599], ["O", 0.2919, 0.8545, 0.5625], ["O", 0.8626, 0.8708, 0.8755], ["Al", 0.9938, 0.7798, 0.8647], ["La", 0.1286, 0.4908, 0.5983], ["O", 0.7404, 0.5229, 0.9535], ["O", 0.0834, 0.6301, 0.7448], ["O", 0.8704, 0.8762, 0.4499], ["O", 0.6625, 0.9645, 0.8357], ["Al", 0.0563, 0.3252, 0.7934], ["O", 0.6189, 0.1275, 0.9834], ["O", 0.9738, 0.8211, 0.9644], ["O", 0.506, 0.2962, 0.6473], ["O", 0.7119, 0.684, 0.6457], ["La", 0.4788, 0.7549, 0.7557], ["Al", 0.5274, 0.5005, 0.8174], ["Al", 0.4713, 0.154, 0.6236], ["La", 0.9724, 0.0463, 0.9185], ["O", 0.8894, 0.3803, 0.4448], ["O", 0.9603, 0.4371, 0.8148], ["Al", 0.4516, 0.5184, 0.5336], ["La", 0.7861, 0.7375, 0.9407], ["O", 0.6642, 0.9825, 0.6697], ["La", 0.6834, 0.3532, 0.9053], ["O", 0.691, 0.7257, 0.476], ["O", 0.2749, 0.7667, 0.8006], ["O", 0.4258, 0.0311, 0.6562], ["O", 0.1792, 0.1996, 0.6452], ["Al", 0.2115, 0.2431, 0.879], ["O", 0.6711, 0.4479, 0.8369], ["O", 0.4672, 0.5384, 0.642], ["O", 0.1662, 0.1454, 0.758], ["O", 0.5707, 0.5502, 0.7639], ["O", 0.9415, 0.5964, 0.6181], ["O", 0.0092, 0.053, 0.4806], ["O", 0.5152, 0.5261, 0.4822], ["Al", 0.7071, 0.6225, 0.518], ["O", 0.8749, 0.0314, 0.6128], ["O", 0.1711, 0.3888, 0.7561], ["O", 0.0604, 0.626, 0.5458], ["Al", 0.0635, 0.2974, 0.6642], ["La", 0.5025, 0.3985, 0.7153], ["O", 0.5037, 0.3916, 0.5625], ["Al", 0.3713, 0.3905, 0.9258], ["O", 0.1701, 0.5945, 0.8406], ["Al", 0.8138, 0.3169, 0.6085], ["O", 0.3746, 0.3652, 0.4496], ["O", 0.2331, 0.6867, 0.6309], ["Al", 0.6537, 0.7196, 0.5961], ["O", 0.2137, 0.9705, 0.9519], ["Al", 0.8185, 0.3092, 0.7014], ["Al", 0.1706, 0.6048, 0.5053], ["O", 0.5888, 0.1998, 0.8588], ["Al", 0.8072, 0.5567, 0.6471], ["O", 0.7697, 0.2667, 0.5589], ["Al", 0.9942, 0.1079, 0.7446], ["O", 0.0563, 0.9561, 0.7331], ["O", 0.4442, 0.7848, 0.6792], ["O", 0.3666, 0.9601, 0.8759], ["O", 0.0444, 0.1946, 0.9628], ["O", 0.7371, 0.2471, 0.4789], ["Al", 0.4991, 0.6584, 0.9027], ["O", 0.1287, 0.8542, 0.881], ["O", 0.3847, 0.8757, 0.4466], ["La", 0.7909, 0.5155, 0.7784], ["O", 0.2482, 0.7279, 0.4817], ["La", 0.2372, 0.0263, 0.6965], ["La", 0.5598, 0.0098, 0.8961], ["La", 0.7548, 0.1612, 0.8102], ["Al", 0.2741, 0.2673, 0.7758], ["O", 0.0239, 0.7928, 0.8087], ["O", 0.3718, 0.9587, 0.7517], ["Al", 0.9389, 0.6965, 0.5738], ["O", 0.3937, 0.8743, 0.9852], ["O", 0.942, 0.6489, 0.8921], ["O", 0.8323, 0.4738, 0.6951], ["O", 0.328, 0.4796, 0.9698], ["La", 0.0323, 0.4698, 0.8838], ["Al", 0.0768, 0.1737, 0.5091], ["O", 0.162, 0.9699, 0.6247], ["O", 0.9599, 0.1948, 0.7911], ["Al", 0.8429, 0.3418, 0.5136]]}, "structure_after_r2scan": {"lattice_angstrom": [[10.88, 0.0, 0.0], [0.0, 10.88, 0.0], [0.0, 0.0, 31.423]], "sites_fractional": [["Si", 0.9693, 0.9858, 0.4358], ["Si", 0.2648, 0.2654, 0.4355], ["Si", 0.9968, 0.4831, 0.4277], ["Si", 0.2752, 0.7745, 0.4315], ["Si", 0.4858, 0.9873, 0.4334], ["Si", 0.7795, 0.2823, 0.4285], ["Si", 0.4727, 0.4752, 0.4343], ["Si", 0.767, 0.7751, 0.4329], ["Si", 0.1301, 0.3679, 0.3874], ["Si", 0.3745, 0.1276, 0.3916], ["Si", 0.1218, 0.8814, 0.3935], ["Si", 0.374, 0.6233, 0.3903], ["Si", 0.6241, 0.3818, 0.3903], ["Si", 0.8735, 0.125, 0.389], ["Si", 0.6271, 0.8801, 0.3897], ["Si", 0.8767, 0.6292, 0.3912], ["Si", 0.0012, 0.2466, 0.3453], ["Si", 0.2489, 0.0014, 0.3477], ["Si", 0.0029, 0.7523, 0.3475], ["Si", 0.2502, 0.5002, 0.3457], ["Si", 0.5016, 0.2502, 0.3472], ["Si", 0.7489, 0.0025, 0.3454], ["Si", 0.5019, 0.7493, 0.347], ["Si", 0.7511, 0.5054, 0.3467], ["Si", 0.125, 0.125, 0.3029], ["Si", 0.375, 0.375, 0.3029], ["Si", 0.125, 0.625, 0.3029], ["Si", 0.375, 0.875, 0.3029], ["Si", 0.625, 0.125, 0.3029], ["Si", 0.875, 0.375, 0.3029], ["Si", 0.625, 0.625, 0.3029], ["Si", 0.875, 0.875, 0.3029], ["Si", 0.0, 0.0, 0.2597], ["Si", 0.25, 0.25, 0.2597], ["Si", 0.0, 0.5, 0.2597], ["Si", 0.25, 0.75, 0.2597], ["Si", 0.5, 0.0, 0.2597], ["Si", 0.75, 0.25, 0.2597], ["Si", 0.5, 0.5, 0.2597], ["Si", 0.75, 0.75, 0.2597], ["Si", 0.125, 0.375, 0.2164], ["Si", 0.375, 0.125, 0.2164], ["Si", 0.125, 0.875, 0.2164], ["Si", 0.375, 0.625, 0.2164], ["Si", 0.625, 0.375, 0.2164], ["Si", 0.875, 0.125, 0.2164], ["Si", 0.625, 0.875, 0.2164], ["Si", 0.875, 0.625, 0.2164], ["Si", 0.0, 0.25, 0.1731], ["Si", 0.25, 0.0, 0.1731], ["Si", 0.0, 0.75, 0.1731], ["Si", 0.25, 0.5, 0.1731], ["Si", 0.5, 0.25, 0.1731], ["Si", 0.75, 0.0, 0.1731], ["Si", 0.5, 0.75, 0.1731], ["Si", 0.75, 0.5, 0.1731], ["Si", 0.125, 0.125, 0.1298], ["Si", 0.375, 0.375, 0.1298], ["Si", 0.125, 0.625, 0.1298], ["Si", 0.375, 0.875, 0.1298], ["Si", 0.625, 0.125, 0.1298], ["Si", 0.875, 0.375, 0.1298], ["Si", 0.625, 0.625, 0.1298], ["Si", 0.875, 0.875, 0.1298], ["Si", 0.9982, 0.0006, 0.0856], ["Si", 0.2494, 0.2492, 0.0849], ["Si", 0.0006, 0.4982, 0.0871], ["Si", 0.2535, 0.7494, 0.0896], ["Si", 0.4972, 0.0002, 0.0849], ["Si", 0.7487, 0.2487, 0.0867], ["Si", 0.5019, 0.499, 0.0855], ["Si", 0.7505, 0.7498, 0.0853], ["Si", 0.1226, 0.3752, 0.0427], ["Si", 0.3693, 0.1223, 0.0388], ["Si", 0.1314, 0.8715, 0.0467], ["Si", 0.3729, 0.6277, 0.0454], ["Si", 0.6271, 0.3721, 0.0414], ["Si", 0.8672, 0.1217, 0.0419], ["Si", 0.6229, 0.8724, 0.0412], ["Si", 0.8785, 0.6235, 0.0427], ["Si", 0.9819, 0.2612, 0.0015], ["Si", 0.2712, 0.9605, 0.9988], ["Si", 0.0286, 0.734, 0.0031], ["Si", 0.2273, 0.5279, 0.0037], ["Si", 0.5139, 0.2334, 0.9983], ["Si", 0.7176, 0.0217, 0.9969], ["Si", 0.4815, 0.7581, 0.9991], ["Si", 0.7813, 0.4714, 1.0], ["O", 0.6202, 0.7565, 0.8815], ["O", 0.8231, 0.0351, 0.7436], ["Al", 0.6735, 0.9965, 0.7258], ["O", 0.1766, 0.3711, 0.9091], ["O", 0.7737, 0.7259, 0.8023], ["O", 0.3169, 0.5722, 0.7092], ["O", 0.7872, 0.4915, 0.5154], ["O", 0.4205, 0.3675, 0.8011], ["Al", 0.4308, 0.0938, 0.7585], ["O", 0.7078, 0.4438, 0.6167], ["O", 0.7777, 0.7172, 0.5568], ["Al", 0.4345, 0.2475, 0.8388], ["O", 0.7102, 0.3193, 0.7432], ["Al", 0.5433, 0.4228, 0.6136], ["O", 0.2901, 0.5374, 0.5347], ["Al", 0.1778, 0.8128, 0.5979], ["Al", 0.1201, 0.6766, 0.792], ["O", 0.4445, 0.6307, 0.8346], ["Al", 0.7276, 0.8234, 0.8434], ["O", 0.9594, 0.2345, 0.703], ["O", 0.1248, 0.6285, 0.985], ["O", 0.3322, 0.7214, 0.8992], ["O", 0.3571, 0.1405, 0.8065], ["Al", 0.2121, 0.1083, 0.5975], ["O", 0.7579, 0.2267, 0.6529], ["O", 0.8841, 0.3686, 0.9841], ["Al", 0.2913, 0.6689, 0.8469], ["La", 0.4411, 0.8399, 0.5247], ["La", 0.1968, 0.9746, 0.8166], ["O", 0.6012, 0.1104, 0.5954], ["Al", 0.1645, 0.5122, 0.7169], ["O", 0.8293, 0.2844, 0.8777], ["La", 0.5769, 0.2018, 0.5275], ["Al", 0.357, 0.6463, 0.6592], ["O", 0.2104, 0.2109, 0.4793], ["O", 0.5605, 0.6382, 0.5504], ["O", 0.7543, 0.9663, 0.9501], ["La", 0.8857, 0.8173, 0.7434], ["O", 0.3613, 0.2185, 0.7301], ["Al", 0.0026, 0.9884, 0.5911], ["Al", 0.5151, 0.9009, 0.649], ["O", 0.5853, 0.1003, 0.7544], ["O", 0.997, 0.3083, 0.5204], ["O", 0.5234, 0.0255, 0.4825], ["O", 0.653, 0.8429, 0.7388], ["O", 0.4714, 0.2926, 0.9533], ["O", 0.4666, 0.4905, 0.8997], ["O", 0.0163, 0.8292, 0.582], ["O", 0.9624, 0.3345, 0.6186], ["Al", 0.7263, 0.0779, 0.6302], ["O", 0.3521, 0.2541, 0.8851], ["O", 0.084, 0.5361, 0.4644], ["O", 0.1185, 0.0997, 0.8736], ["O", 0.1265, 0.4385, 0.6691], ["O", 0.091, 0.0972, 0.5597], ["O", 0.1671, 0.2935, 0.8238], ["O", 0.3546, 0.1543, 0.5796], ["Al", 0.2602, 0.8679, 0.9089], ["O", 0.5362, 0.7028, 0.9547], ["O", 0.552, 0.8467, 0.5976], ["O", 0.2829, 0.8567, 0.5604], ["O", 0.8608, 0.8615, 0.8754], ["Al", 0.9884, 0.7637, 0.8632], ["La", 0.1183, 0.4821, 0.5939], ["O", 0.7375, 0.5227, 0.9534], ["O", 0.074, 0.6277, 0.7419], ["O", 0.871, 0.876, 0.4485], ["O", 0.6669, 0.972, 0.8367], ["Al", 0.0418, 0.3355, 0.7909], ["O", 0.6138, 0.126, 0.981], ["O", 0.9681, 0.8138, 0.9648], ["O", 0.4971, 0.2953, 0.6455], ["O", 0.71, 0.6843, 0.6434], ["La", 0.4643, 0.7533, 0.753], ["Al", 0.5116, 0.4981, 0.8133], ["Al", 0.462, 0.1534, 0.6212], ["La", 0.9884, 0.013, 0.9242], ["O", 0.8904, 0.3804, 0.4433], ["O", 0.9479, 0.4505, 0.8096], ["Al", 0.4498, 0.5176, 0.5321], ["La", 0.7772, 0.7355, 0.939], ["O", 0.652, 0.9849, 0.6694], ["La", 0.6574, 0.3651, 0.905], ["O", 0.691, 0.7235, 0.4735], ["O", 0.2637, 0.7591, 0.7992], ["O", 0.4145, 0.0293, 0.653], ["O", 0.1704, 0.1924, 0.6442], ["Al", 0.1927, 0.2405, 0.8764], ["O", 0.6538, 0.4477, 0.8328], ["O", 0.4614, 0.5388, 0.639], ["O", 0.1501, 0.1327, 0.7569], ["O", 0.5528, 0.5492, 0.7605], ["O", 0.9347, 0.5921, 0.6144], ["O", 0.0062, 0.0569, 0.4785], ["O", 0.5171, 0.5247, 0.481], ["Al", 0.7019, 0.6209, 0.5158], ["O", 0.8639, 0.0271, 0.6108], ["O", 0.1592, 0.3839, 0.7525], ["O", 0.0595, 0.6274, 0.5436], ["Al", 0.0561, 0.2932, 0.6621], ["La", 0.4853, 0.389, 0.7142], ["O", 0.5017, 0.3904, 0.5608], ["Al", 0.3509, 0.3863, 0.924], ["O", 0.1488, 0.5953, 0.8403], ["Al", 0.8073, 0.3141, 0.6067], ["O", 0.3751, 0.3652, 0.4481], ["O", 0.2253, 0.6834, 0.6276], ["Al", 0.6504, 0.7207, 0.5941], ["O", 0.2062, 0.9642, 0.9515], ["Al", 0.8091, 0.3101, 0.6992], ["Al", 0.1705, 0.6059, 0.5035], ["O", 0.5746, 0.1981, 0.8589], ["Al", 0.8023, 0.5551, 0.6448], ["O", 0.7675, 0.2656, 0.5567], ["Al", 0.9803, 0.109, 0.7423], ["O", 0.0361, 0.9559, 0.7262], ["O", 0.4322, 0.7838, 0.6766], ["O", 0.3565, 0.9543, 0.8751], ["O", 0.0311, 0.1876, 0.9608], ["O", 0.738, 0.248, 0.4772], ["Al", 0.488, 0.6567, 0.8996], ["O", 0.1189, 0.8458, 0.8821], ["O", 0.3861, 0.8744, 0.4445], ["La", 0.7758, 0.5207, 0.7756], ["O", 0.2483, 0.7287, 0.48], ["La", 0.225, 0.0206, 0.6947], ["La", 0.5505, 0.0051, 0.8947], ["La", 0.7438, 0.1815, 0.8094], ["Al", 0.2539, 0.257, 0.7737], ["O", 0.0156, 0.7933, 0.807], ["O", 0.3599, 0.9534, 0.7503], ["Al", 0.9332, 0.6937, 0.5707], ["O", 0.3872, 0.87, 0.9831], ["O", 0.9252, 0.6389, 0.8914], ["O", 0.8279, 0.4734, 0.6928], ["O", 0.3126, 0.4769, 0.9673], ["La", 0.9897, 0.4446, 0.8855], ["Al", 0.0749, 0.1744, 0.5081], ["O", 0.1522, 0.9645, 0.6225], ["O", 0.9453, 0.2056, 0.7869], ["Al", 0.8426, 0.3429, 0.5122]]}, "definitions": "The barrier for holes is the channel's valence edge less the insulator's, and that for electrons is the insulator's conduction edge less the channel's. By our own rule, the glass's valence edge passes over one filled level for every 20 anions, which in oxides usually puts it 0.2 to 0.7 eV under the highest, and with nitrogen can put it further. Its conduction edge passes over up to as many empty levels that are spread over fewer than ten atoms.", "run_times": ["r²SCAN and HSE06 on the channel's crystal in our DFT code (8 atoms): 26 s on 16 vCPUs (Intel Xeon).", "melt, quench and vibrations of the glass with PET-MAD, 6 runs (110 atoms): 1,191 to 2,491 s each on 4 vCPUs (AMD EPYC, Intel Xeon).", "r²SCAN relaxation of the glass in our DFT code, 6 runs (110 atoms): 117 to 290 s each on 16 vCPUs (AMD EPYC).", "levels of the glass in our DFT code, once with HSE06 and twice with dielectric-dependent PBE0, 6 runs (110 atoms): 220 to 383 s each on 16 vCPUs (AMD EPYC, Intel Xeon).", "melt and quench of the insulator on the channel with PET-MAD, 10 runs (229 atoms): 873 to 1,514 s each on 16 vCPUs (AMD EPYC, Intel Xeon).", "r²SCAN relaxation of the stack in our DFT code, 10 runs (229 atoms): 102 to 176 s each on 16 vCPUs (AMD EPYC, Intel Xeon)."]}